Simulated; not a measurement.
{"formula": "Sr4NiO6", "space_group": "R-3c", "property": "orbital make-up of the electronic states", "method": {"name": "r²SCAN+U (U = 2.4 eV on Ni), with Löwdin's projections of the states", "program": "our DFT code", "known_error": "In our tests on eleven compounds of Cr to Ni, VASP's U, which acts on other orbitals than our DFT code's, gave the d states 1 to 9 points more of the valence edge, in one made the lowest empty state another band's, and moved the d states' centre up by up to 0.4 eV and the anion's p down by up to 0.6 in the five where those were compared, while another choice of orbitals often changes a share by 10 to 60% of itself."}, "notes": ["Our DFT code projects the states on free atoms' orbitals, made orthogonal by Löwdin's method, and our own script averages over energy, so counts and shares are approximate.", "A shell's centre is the mean energy of the middle 80% of its filled states, over all its element's atoms, and its marks are the means around their 10% and 90% points. Its count includes its share of the bonds, so a formally empty shell has one too.", "What a shell has below the lowest energy that is counted, as in the 2s bands of N, O and F, is left out, so its count can be short.", "Energies are from the valence-band top, and states are counted down to −12 eV. A shell may have gaps between its marks, so its centre is a mean and needn't be a level. Weight in a distant band can pull a mark far out, and the centre too.", "The U lowers the filled states of the shell that it acts on and raises the empty ones, so these figures depend on its size.", "The shares of the highest filled and the lowest empty state are means over any states that are degenerate with them. Those within 0.3 eV can differ, since a flatter band nearby can outweigh that state.", "The rest of the states lies in shells that aren't named, such as most elements' outer s, or in no orbital, as between the atoms. Most metals' empty p shells aren't projected on, so their neighbours' counts and shares take in part of that weight.", "The empty d shell of Sr is projected on for the shares, and not for the counts.", "The d shell of Sr is wide enough to take in part of the neighbours' states, so its weight in the filled states can be too high.", "The remaining notes are on the crystal's structure and ground state.", "In a compound of low-spin Fe, Co or Ni without moments, the gap in r²SCAN+U can be too wide as well as too narrow."], "structure": {"cell": {"a": 9.574, "c": 11.827}, "sites": [["Sr", "6a", 0, 0, 0.25], ["Sr", "18e", 0.3717, 0, 0.25], ["Ni", "6b", 0, 0, 0], ["O", "36f", 0.0244, 0.1775, 0.4051]], "relaxed_in": "r²SCAN+U (U = 2.4 eV on Ni)", "starting_structure": "a guess, made by putting other elements into another crystal's structure, and relaxing or resizing it with learned potentials"}, "values": {"filled_shells": {"Ni 3d": {"electrons_per_atom": 8.0, "centre_eV": -3.33, "lower_mark_eV": -4.1, "upper_mark_eV": -0.9}, "O 2p": {"electrons_per_atom": 5.2, "centre_eV": -1.4, "lower_mark_eV": -3.6, "upper_mark_eV": -0.2}}, "shares_within_0.3_eV_of_the_valence_band_top_percent": {"O 2p": 91, "Ni 3d": 3, "Sr 4d": 3, "the rest": 3}, "shares_within_0.3_eV_of_the_conduction_band_bottom_percent": {"O 2p": 45, "Ni 3d": 45, "Sr 4d": 6, "the rest": 5}, "shares_of_the_highest_filled_state_percent": {"O 2p": 95, "Sr 4d": 1, "the rest": 4}, "shares_of_the_lowest_empty_state_percent": {"Ni 3d": 48, "O 2p": 41, "Sr 4d": 6, "the rest": 5}}, "ground_state": {"method": "r²SCAN+U", "program": "our DFT code", "energy_above_hull_meV_per_atom": 18, "magnetic_order": "none"}, "run_times": {"this_property": ["Our DFT code, r²SCAN+U single point with density of states, 2 runs (22 atoms, 4×4×4 k-mesh, 8×8×8 k-mesh for the density of states): 22 to 23 s each on 16 vCPUs (AMD EPYC).", "Of these, the runs added for the analysis of the shells (methods run: r²SCAN+U) used 5.9 vCPU-minutes.", "Of these, the runs added for the analysis of the band edges (methods run: r²SCAN+U) used 6.1 vCPU-minutes.", "A calculation may also rest on runs that weren't added for it."]}}